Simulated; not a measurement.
{"film": "amorphous In–Ga–Zn oxide (In:Ga:Zn = 2:3:1)", "defect": "an oxygen vacancy", "method": "Plane-wave PAW DFT in VASP 6.6.1, with the potentials In_d, Ga_d_GW, Zn, O and H, at 450 eV, in a periodic amorphous cell of about 72 metal atoms, made self-consistent at the one k-point (¼, ¼, ¼). Each run begins with a rough one in PBEsol, which in a charged cell gives a BRMIX warning, as it starts from neutral atoms. Every run is a single point at a structure that r²SCAN relaxed in our DFT code, in a cell that a learned potential had quenched. A defect's structure is a minimum from a search about one site. It needn't be the lowest there, nor its charge the stable one. The cell has one defect for about 100 O, and a uniform background cancels any charge. Its O are matched to the perfect film's by the least movement, which also names any vacant site, and a distance from the defect is from the nearest of that site and its H. r²SCAN and LAK are meta-GGAs, and HSE06 is a screened hybrid. A quadrupole coupling, as NMR sees it, is C_Q = eQV_zz/h, where V_zz is the largest principal value in size of the electric field gradient at the nucleus, with the atoms at rest and no spin. η is that tensor's asymmetry, from 0 to 1, and near 1 the sign of C_Q means little. Q is 2.85783 for ²H, −25.58 for ¹⁷O, 772 for ¹¹⁵In, 107 for ⁷¹Ga and 122 for ⁶⁷Zn, in mb (Pyykkö, Mol. Phys. 116, 1328, 2018), the last good to 8%. The cores are frozen, so their polarisation is left out. The atoms described are any H, any hydroxyl's O, the nearest metal to any H on metal and, where electrons are trapped, the nearby metal or pair of metals whose spheres gain most s electrons in r²SCAN. Beside an H, those must also match the metals that hold the electrons in our DFT code. If that leaves no O or no metal, the most changed one is added, which is that within 4 Å whose 1s level the defect moves most, up or down. In, Ga and Zn count as bonded to O within 2.65, 2.35 and 2.5 Å, and to H within 2.45, 2.2 and 2.25, and H to O within 1.3.", "film's_making": "The film is modelled by 8 cubic, periodic and stoichiometric cells of 174 atoms, with no surface and no hydrogen of their own. A learned potential cooled each from a melt, at 10 K/ps from 1,900 to 700 K, at no pressure. r²SCAN relaxed the cells to zero pressure, though a cube keeps a shear stress of about 1 GPa, and aged them: it put a vacancy (neutral, and +2) or a proton at each O, or a hydride beside each metal atom, relaxed, undid that and relaxed again, and kept any form that was over 0.04 eV lower with no O–O or metal–metal bond. A wider search can still find lower ones. A sputtered or ALD film isn't made so, and its structure may differ.", "known_errors": "Against PySCF's r²SCAN with all electrons in 11 small molecules, the gradients at In, Ga and Zn were on average 10 to 12% too small with the usual potentials, and 2 to 4% with semicore ones, which free the next s and p shells. With either they were about 4% too small at O, and 3% too large at H. In four cells of amorphous InGaZnO₄, semicore potentials raised In's by 10%, Ga's by 9% and Zn's by 4%. No value here is corrected for that. In five defects' cells with the usual potentials, a cutoff of 600 eV or four k-points moved an element's in r²SCAN by under 1% on average. No larger cell was tried, and no second code has repeated a film.", "lab_check": "Against seven measured couplings of Zn, Ga and O in crystalline oxides and hydroxides, r²SCAN's median miss was 20%, which misses our bar of 15%, LAK's 20% and HSE06's 18%. r²SCAN's were 20 to 26% too small at three Ga, 43% at the one Zn, and up to 17% too large at three O. With semicore potentials, which we tried afterwards, its median miss was 18%. We found none at In or H, or in a film.", "series": "Quadrupole couplings: oxygen vacancies in amorphous In–Ga–Zn oxide (In:Ga:Zn = 2:3:1)", "cell": {"name": "cell 1, site 162", "atoms_with_no_defect": "In24 Ga36 Zn12 O102", "side_Å": 13.03, "film's_density_g/cm³": 5.81}, "charge": "0", "metals_about_the_vacant_site_in_the_perfect_film": "InGa2", "atoms_within_4_Å_of_the_defect_or_described_below,_by_their_numbers_in_this_cell,_xyz_in_Å": "the vacant site: 0.00 0.00 0.00; Ga 37: 0.30 0.80 1.18; Ga 43: -1.37 -0.18 -0.54; In 15: 1.00 -1.99 -0.40; O 110: -1.07 -2.03 -0.72; O 135: 0.99 -0.72 -2.17; O 132: 1.46 -0.37 2.28; Ga 27: 0.24 1.03 -2.52; O 78: 1.66 2.07 0.79; O 144: -0.11 2.47 -1.32; O 165: -1.59 0.55 -2.27; O 128: -2.87 0.00 0.49; O 79: 2.78 -0.94 -0.13; O 126: -0.97 1.75 2.29; Ga 47: 1.66 2.95 -0.89; O 138: 2.22 1.58 -2.21; Ga 58: 3.01 -0.10 -1.79; Ga 38: -2.75 1.28 1.83; O 116: -1.46 -1.31 2.98; Ga 42: 3.22 -0.35 1.56; O 164: 1.07 -3.17 1.32; In 21: 0.32 -2.38 3.06", "nuclei": [{"nucleus": "¹⁷O of atom 135", "is": "the most changed O within 4 Å", "neighbours_(and_how_many_O_each_metal_has)": "Ga at 1.94 Å (5 O), Ga at 1.95 Å (5 O), Ga at 2.15 Å (5 O), In at 2.18 Å (5 O)", "from_the_defect_Å": 2.49, "in_the_perfect_film": "Ga at 1.84 Å (4 O), Ga at 2.03 Å (5 O), Ga at 2.16 Å (5 O), In at 2.25 Å (6 O)", "moved_from_there_Å": 0.34, "in_the_perfect_film_in_r²SCAN": {"C_Q_MHz": 3.34, "η": 0.68}, "C_Q_MHz": {"r²SCAN": 3.89, "LAK": 3.72, "HSE06": 3.98}, "η": {"r²SCAN": 0.42, "LAK": 0.44, "HSE06": 0.42}}, {"nucleus": "⁷¹Ga of atom 37", "is": "a metal with a share of the trapped electrons", "neighbours": "O at 1.89, 1.93 and 1.98 Å; nearest metal Ga at 2.59 Å", "from_the_defect_Å": 1.46, "in_the_perfect_film": "O at 1.83, 1.85, 1.86 and 1.90 Å; nearest metal Ga at 2.97 Å", "moved_from_there_Å": 0.38, "s_electrons_gained_in_r²SCAN": 0.11, "in_the_perfect_film_in_r²SCAN": {"C_Q_MHz": 7.6, "η": 0.25}, "C_Q_MHz": {"r²SCAN": -20.3, "LAK": -21.7, "HSE06": -21.1}, "η": {"r²SCAN": 0.41, "LAK": 0.37, "HSE06": 0.38}}, {"nucleus": "⁷¹Ga of atom 43", "is": "a metal with a share of the trapped electrons", "neighbours": "O at 1.83, 1.87 and 1.90 Å; nearest metal Ga at 2.59 Å", "from_the_defect_Å": 1.48, "in_the_perfect_film": "O at 1.81, 1.84, 1.85 and 1.87 Å; nearest metal Ga at 2.87 Å", "moved_from_there_Å": 0.46, "s_electrons_gained_in_r²SCAN": 0.06, "in_the_perfect_film_in_r²SCAN": {"C_Q_MHz": 18.4, "η": 0.52}, "C_Q_MHz": {"r²SCAN": -5.4, "LAK": 4.9, "HSE06": -5.4}, "η": {"r²SCAN": 0.73, "LAK": 0.86, "HSE06": 0.82}}], "other_atoms_within_4_Å": {"columns": "the atom (and its neighbours), its distance from the defect in Å, C_Q in MHz in the perfect film in r²SCAN, the same here in r²SCAN, LAK and HSE06, and η here in r²SCAN", "rows": ["In 15 (5 O, was 6 O) 2.26 217 357 353 373 0.14", "O 110 (InGa2) 2.40 4.93 5.68 5.19 5.93 0.34", "O 132 (InGa2Zn) 2.73 3.30 -3.11 -3.07 -3.12 0.91", "Ga 27 (5 O) 2.73 11.0 -9.9 -9.9 -10.2 0.75", "O 78 (Ga3) 2.77 5.32 5.27 4.91 5.47 0.06", "O 144 (InGa2) 2.80 5.42 4.74 4.51 4.94 0.81", "O 165 (InGa2) 2.83 4.29 3.72 -3.49 3.90 1.00", "O 128 (InGa2) 2.92 5.62 5.57 5.21 5.78 0.27", "O 79 (InGa2) 2.94 4.51 4.41 4.07 4.62 0.49", "O 126 (Ga3) 3.04 5.08 4.32 4.06 4.53 0.88", "Ga 47 (5 O) 3.50 -13.6 -17.9 -18.1 -18.5 0.30", "O 138 (Ga3Zn) 3.50 2.38 2.63 2.59 2.66 0.67", "Ga 58 (5 O) 3.50 -12.2 -11.2 -11.2 -11.6 0.64", "Ga 38 (4 O) 3.55 -24.1 -23.1 -23.1 -23.9 0.79", "O 116 (In3) 3.57 3.23 3.44 3.17 3.63 0.49", "Ga 42 (4 O) 3.59 20.9 18.2 18.1 18.8 0.56", "O 164 (In2Ga) 3.60 5.38 5.33 4.89 5.62 0.57", "In 21 (6 O) 3.89 336 308 306 321 0.62"]}, "run_times": ["r²SCAN ground state, with core levels and field gradients, in VASP, 2 runs (173 to 174 atoms): 530 to 664 s each on 16 vCPUs (AMD EPYC).", "LAK ground state, with core levels and field gradients, in VASP (173 atoms): 1,126 s on 16 vCPUs (AMD EPYC).", "HSE06 ground state, with core levels and field gradients, in VASP (173 atoms): 3,396 s on 16 vCPUs (AMD EPYC)."]}